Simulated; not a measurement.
{"formula": "LiCu3O2", "space_group": "Ibam", "property": "refractive index and optical absorption", "method": {"name": "r²SCAN by independent particles, moved to HSE06's gap, without excitons, local fields, phonons or spin–orbit coupling", "program": "dft", "known_error": "In our tests on 54 crystals with direct gaps over 1.2 eV, it missed the refractive index measured below the gap by 3% on average, while Abbe numbers were about a quarter too high, and absorption near the edge was often only half the measured."}, "notes": ["The onsets share the error of HSE06's gap. In our tests on 80 compounds of Cu or Ag, HSE06 missed the measured gap by 0.35 eV on average, and was usually too narrow.", "The remaining notes are on the crystal's structure and ground state.", "r²SCAN binds monovalent Cu in oxides too weakly against divalent Cu and the metal, by about 0.1 eV for each Cu atom in our test against measurement. So it makes Cu₂O unstable against CuO and Cu, though the real one is stable.", "r²SCAN puts Cu's and Ag's filled d levels too high, so such a compound's gap is typically 0.8 to 1.5 eV too narrow, and can close."], "caution": "Some of these results are doubtful; see the notes after them.", "structure": {"cell": {"a": 5.575, "b": 9.06, "c": 5.198}, "sites": [["Li", "4a", 0, 0, 0.25], ["Cu", "4d", 0.5, 0, 0], ["Cu", "8e", 0.25, 0.25, 0.25], ["O", "8j", 0.2067, 0.1047, 0]], "relaxed_in": "r²SCAN", "starting_structure": "a calculated one, made by putting other elements into a structure from the Materials Project or the Crystallography Open Database and relaxing it with the learned potential PET-OMat"}, "values": {"refractive_index_at_long_wavelengths": 2.57, "electronic_permittivity": 6.63, "refractive_index_at_589_nm": 2.89, "refractive_index_at_589_nm_by_polarisation": {"along a": 2.72, "along b": 2.89, "along c": 3.04}, "birefringence_at_long_wavelengths": 0.159, "birefringence_at_589_nm": 0.32, "abbe_number": null, "onset_of_direct_absorption_at_1_per_μm_eV": 2.2, "onset_above_band_gap_eV": 0.32, "onset_of_direct_absorption_at_10_per_μm_eV": 2.83, "direct_absorption_at_589_nm_per_μm": 0.62, "efficiency_of_an_ideal_solar_cell_0.5_μm_thick_by_direct_absorption_percent": 16.1}, "ground_state": {"method": "r²SCAN", "program": "dft", "energy_above_hull_meV_per_atom": 13, "magnetic_order": "none"}, "notes_on_the_results": {"notes": ["Every transition is moved up by 0.95 eV, which makes the least direct gap 1.88 eV, as in HSE06. That is also its band gap.", "The transition across r²SCAN's least direct gap, at Γ, is weak: its Kane energy 2|p|²/m is 0.04 eV, as a mean over polarisations (0.12 along a, 0.00 along b and 0.00 along c). The first transition at that point whose mean Kane energy is 1 eV or more lies 0.60 eV higher.", "Direct absorption that is under 1 per μm, but can still matter in a thick piece, begins at the least direct gap of 1.88 eV.", "Some polarisation reaches 1 per μm at 2.08 eV, and at 2.48 eV all of them do, a spread of 0.40 eV. By axis, it is first reached at 2.46 eV along a, 2.48 eV along b and 2.08 eV along c.", "Up to 9 eV, the mean ε₂, smoothed by 0.1 eV, has a peak of 12 at 4.5 eV.", "Light of 589 nm lies above the direct gap, so the index there is the real part of a complex one, which we haven't tested and which can change fast with the wavelength. The mean index rises by 0.3425 from 656 to 486 nm, for an Abbe number of 5.5, which doesn't count, since the crystal absorbs at or near those wavelengths.", "Sunlight (AM1.5G) offers 17.3 mA/cm² above the band gap of 1.88 eV, of which a film 500 nm thick on a mirror, with no reflection at its front, absorbs 11.1. With only the radiative loss of a perfect absorber with that gap, a film's efficiency would be 16.1%. That is as uncertain as the absorption near the edge.", "The shift exceeds the gap that it corrects, so the strength of the absorption near the edge is uncertain."]}, "run_times": {"this_property": ["HSE06 single point with band energies (12 atoms, 135 k-points, bands at 2 k-points): 33 s on 16 vCPUs (Intel Xeon).", "r²SCAN single point with independent-particle optics (12 atoms, 245 k-points, 104 bands, k·p interpolation between the k-points): 63 s on 4 vCPUs (AMD EPYC).", "r²SCAN single point with independent-particle optics (12 atoms, 245 k-points, 1 k-point for the optics, 16 empty bands): 17 s on 4 vCPUs (AMD EPYC).", "Together these used 14 vCPU-minutes."]}}